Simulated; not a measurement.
{"material": "amorphous SiO₂/largely crystalline HfO₂ with an oxide layer of 75% Lu and 25% Al", "family": "dipole layers between amorphous silica and largely crystalline hafnia", "design": {"dopant": "Al", "codopant": "Lu", "share": 75}, "added_cations_1e14_per_cm2": {"Al": 1.81, "Lu": 5.44}, "method": "Learned potentials made this structure. NEP89 quenched the two films, and PET-MAD relaxed them, and then, with every mass set to 25 u, melted the middle of the stack at 5000 K, held it at 3200 K for 4.5 ps, cooled it to 1400 K in 9 ps and then to 100 K, and relaxed it. r²SCAN at 500 eV (PAW, Γ point, dipole correction) then relaxed it for up to 12 steps, towards 0.12 eV/Å. Atoms tagged 0 stayed where the potentials put them, and those tagged 2 moved as one body. The undoped stacks' and crystalline oxides' values were calculated beforehand in the DFT code, with the same PAW files. A threshold shift is the vacuum step of a blank, which is the same stack with a layer of HfO₂, less this stack's.", "check_against_measurements": "This method missed its check: for six elements, differences between mean shifts were 0.32 V off, where 0.25 was allowed and predicting no change gives 0.44. That supports a large change's direction, and not its size. The other quantities are unchecked. Measured with Al alone, in other stacks: +40 mV for each 10¹⁴/cm² (Suarez-Segovia et al., IEEE Electron Device Letters), and +0.12 V for 0.56 nm of its oxide (Zheng et al., IEEE Transactions on Electron Devices, 2022). No measured shift was compared for Lu.", "limits": "There is no silicon channel, gate metal or fixed charge, and the layer was put at the interface by hand. The potentials have no explicit long-range electrostatics. PET-MAD's energies favour large dipoles more than r²SCAN's do, so it probably exaggerates differences between layers. The slab's free faces can set its gap. The melt's height is fixed by an assumed volume for each oxide, which the added thickness mostly repeats.", "note": "This is one small glass. Its step scatters from glass to glass by 0.6 to 1.2 V, depending on the layer, so only the mean of many is a prediction. A state's shares are as the DFT code divides it among the atoms, and another division would give other shares.", "zero_of_the_shifts": "The blank only adds HfO₂ to HfO₂, which should shift nothing, yet its vacuum step lies 0.26 ± 0.05 V from that of the stack with no layer, for an unknown cause. So the zero of these shifts is unsure by about that much, and those from the blank were mostly more negative than the measured ones. This layer's mean shift is negative from the blank and positive from the stack with no layer, so the calculation doesn't show which way it moves a threshold.", "threshold_shift_of_all_cells_V": {"mean": -0.116, "standard_error": 0.075, "cells": 128, "mean_from_the_stack_with_no_layer": 0.149}, "r2SCAN": {"vacuum_step_hafnia_less_silica_eV": -0.791, "slab_gap_eV": 4.541, "highest_filled_state_shares": {"O": 0.95, "Si": 0.0, "Hf": 0.04, "Lu": 0.0, "Al": 0.0}, "lowest_empty_state_shares": {"O": 0.39, "Si": 0.0, "Hf": 0.61, "Lu": 0.0, "Al": 0.0}, "threshold_shift_V": -0.626, "largest_force_left_eV_per_angstrom": 0.058, "dopants": {"Al": {"effective_coordination_number": 4.47, "oxygen_bond_angstrom": 1.843, "share_of_its_oxygens_on_Si": 0.0, "share_of_its_oxygens_on_Hf": 1.0}, "Lu": {"effective_coordination_number": 5.1, "oxygen_bond_angstrom": 2.187, "share_of_its_oxygens_on_Si": 0.56, "share_of_its_oxygens_on_Hf": 0.48}}, "Si_O_Si_bridges": 41, "oxygens_on_one_Si": 14, "O_O_bonds": 0}, "structure_from_the_learned_potentials": {"cell_angstrom": [10.5, 10.5, 29.0], "elements": "O O O O O O Si O O O O O Si Si O O Si O O Si O O Si Si O O O Si O Si Si O O O O O Si O O O Si O O Si Si Si O Si Si Si Si Si O O Si Si O O O O O Si O O Si O O O O O O O Hf O Hf Hf O Hf Hf Hf O Hf O O O O O O O Hf Hf O Hf Hf O O O O Hf O O O Hf O O O O Hf O O O O O Hf O O O Hf Hf Hf O Hf O O O Hf Hf O O O O O O O O O O Hf Hf O O O Hf O O O O Lu Al Lu O O O O O Al O Lu O Lu O Lu Lu O", "tags": "11011101000011110100001111110101011001101010001011111001111110011000000121112121222212212121211121221121211211122111211112222122112212222121112211111111111111111111", "positions_angstrom": [[6.029, 3.296, 11.162], [5.036, 7.064, 13.747], [5.738, 10.232, 6.39], [7.051, 0.824, 11.365], [2.483, 3.64, 12.004], [4.484, 0.786, 10.881], [6.43, 6.566, 7.618], [1.164, 5.78, 11.181], [1.25, 0.537, 7.503], [0.655, 1.933, 5.383], [3.642, 8.702, 6.828], [6.142, 5.999, 9.14], [6.01, 0.87, 14.82], [4.911, 6.48, 10.124], [10.071, 1.311, 9.172], [5.82, 7.236, 11.199], [0.728, 7.141, 8.019], [2.332, 1.929, 9.472], [9.621, 7.134, 5.473], [8.644, 1.46, 8.358], [10.139, 5.967, 7.777], [3.02, 0.403, 5.71], [2.486, 5.218, 11.901], [2.154, 0.476, 14.599], [3.248, 10.115, 15.349], [0.016, 0.106, 11.969], [9.576, 7.351, 11.705], [1.346, 6.198, 14.582], [0.461, 9.756, 5.278], [6.076, 7.693, 12.701], [0.999, 1.764, 8.54], [3.884, 5.56, 11.023], [2.16, 6.698, 7.367], [0.773, 7.606, 9.556], [8.383, 2.83, 12.234], [4.944, 6.432, 6.904], [1.363, 0.512, 5.887], [7.85, 2.415, 9.441], [0.638, 0.008, 14.99], [7.773, 0.113, 8.131], [3.31, 0.626, 9.697], [8.379, 9.39, 5.961], [4.188, 9.198, 17.862], [7.14, 9.61, 7.018], [4.124, 10.233, 6.768], [3.674, 7.267, 7.539], [5.189, 1.068, 13.315], [10.28, 2.947, 6.368], [0.599, 7.287, 11.11], [9.182, 7.369, 13.288], [1.485, 9.996, 11.824], [7.349, 2.426, 10.99], [7.49, 4.293, 14.399], [0.056, 8.493, 7.424], [9.87, 8.713, 5.971], [5.66, 0.262, 11.938], [2.392, 0.259, 12.969], [1.44, 8.358, 12.005], [2.404, 5.942, 13.371], [10.264, 6.365, 14.04], [5.304, 1.753, 15.912], [9.252, 5.818, 6.42], [8.962, 2.128, 6.906], [9.287, 8.766, 14.075], [8.211, 2.972, 13.874], [9.746, 4.379, 5.777], [3.961, 7.389, 9.134], [6.796, 8.162, 7.682], [7.65, 5.815, 6.826], [4.055, 0.388, 8.261], [0.745, 3.134, 7.683], [2.29, 10.081, 10.381], [5.309, 6.698, 22.192], [7.242, 4.913, 17.976], [5.902, 5.48, 14.783], [8.898, 6.022, 18.286], [5.308, 2.814, 23.666], [6.985, 8.764, 19.807], [3.559, 4.11, 23.296], [8.855, 0.679, 18.208], [1.809, 2.815, 23.668], [7.06, 9.362, 23.293], [0.059, 0.332, 21.907], [7.059, 2.861, 21.711], [5.012, 4.871, 16.433], [5.311, 8.067, 23.663], [5.309, 0.007, 23.718], [3.403, 1.139, 18.34], [3.557, 2.86, 21.711], [1.775, 5.581, 18.323], [3.559, 9.361, 23.293], [8.87, 9.559, 19.568], [7.057, 4.111, 23.296], [10.446, 3.192, 19.616], [5.158, 9.584, 20.109], [10.447, 4.64, 17.886], [3.559, 0.333, 21.904], [5.359, 1.735, 19.85], [8.807, 6.697, 22.193], [0.062, 8.111, 21.707], [0.452, 9.965, 18.049], [8.888, 1.73, 20.073], [0.059, 9.358, 23.294], [1.64, 1.712, 20.037], [3.56, 5.583, 21.906], [0.342, 7.215, 18.009], [8.761, 10.083, 16.452], [1.808, 6.697, 22.191], [10.479, 1.999, 17.895], [3.486, 6.71, 17.933], [7.567, 2.162, 17.892], [8.809, 8.066, 23.664], [8.808, 0.008, 23.722], [7.052, 3.238, 19.412], [9.66, 2.638, 14.525], [1.758, 4.282, 19.868], [0.06, 2.858, 21.714], [7.227, 8.709, 16.603], [0.201, 8.457, 19.62], [3.469, 2.933, 19.487], [1.772, 7.557, 15.395], [5.31, 1.448, 22.193], [3.56, 8.11, 21.709], [1.809, 5.256, 23.719], [5.308, 5.257, 23.72], [5.516, 5.956, 18.11], [1.809, 1.447, 22.195], [8.81, 2.816, 23.668], [8.744, 7.329, 16.529], [8.789, 4.329, 19.812], [8.805, 5.256, 23.722], [7.058, 5.583, 21.906], [1.847, 6.935, 20.02], [7.062, 8.111, 21.708], [1.808, 8.065, 23.662], [7.061, 0.335, 21.905], [1.81, 0.006, 23.721], [3.617, 8.178, 19.575], [0.058, 4.111, 23.297], [2.035, 9.483, 19.849], [5.264, 6.944, 20.024], [9.021, 7.027, 20.018], [8.811, 1.448, 22.196], [0.057, 5.583, 21.908], [2.741, 3.745, 17.683], [2.174, 2.064, 15.06], [6.186, 9.812, 15.209], [0.509, 3.121, 16.105], [1.808, 0.413, 18.814], [9.477, 0.344, 13.736], [7.52, 7.079, 13.299], [4.682, 4.095, 14.017], [6.724, 10.126, 18.158], [7.481, 1.492, 14.298], [5.942, 9.295, 12.487], [4.996, 0.228, 18.696], [5.094, 4.221, 19.236], [3.84, 3.203, 15.882], [7.041, 7.474, 18.329], [10.474, 8.68, 16.199], [1.465, 4.975, 15.641], [3.844, 8.257, 15.959], [4.363, 2.942, 12.312], [5.812, 7.188, 16.192]]}, "structure_after_r2SCAN": {"cell_angstrom": [10.5, 10.5, 29.0], "elements": "O O O O O O Si O O O O O Si Si O O Si O O Si O O Si Si O O O Si O Si Si O O O O O Si O O O Si O O Si Si Si O Si Si Si Si Si O O Si Si O O O O O Si O O Si O O O O O O O Hf O Hf Hf O Hf Hf Hf O Hf O O O O O O O Hf Hf O Hf Hf O O O O Hf O O O Hf O O O O Hf O O O O O Hf O O O Hf Hf Hf O Hf O O O Hf Hf O O O O O O O O O O Hf Hf O O O Hf O O O O Lu Al Lu O O O O O Al O Lu O Lu O Lu Lu O", "tags": "11011101000011110100001111110101011001101010001011111001111110011000000121112121222212212121211121221121211211122111211112222122112212222121112211111111111111111111", "positions_angstrom": [[6.081, 3.377, 11.08], [5.101, 7.237, 13.738], [5.738, 10.232, 6.39], [7.131, 0.925, 11.229], [2.45, 3.583, 11.952], [4.533, 0.858, 10.814], [6.43, 6.566, 7.618], [1.149, 5.736, 11.066], [1.25, 0.537, 7.503], [0.655, 1.933, 5.383], [3.642, 8.702, 6.828], [6.142, 5.999, 9.14], [6.264, 0.886, 14.646], [4.893, 6.43, 10.094], [10.07, 1.302, 9.167], [5.763, 7.112, 11.238], [0.728, 7.141, 8.019], [2.327, 1.919, 9.474], [9.621, 7.134, 5.473], [8.644, 1.46, 8.358], [10.139, 5.967, 7.777], [3.02, 0.403, 5.71], [2.476, 5.148, 11.754], [2.437, 0.512, 14.417], [3.54, 10.163, 15.164], [0.148, 0.107, 11.942], [9.606, 7.34, 11.604], [1.544, 6.288, 14.389], [0.461, 9.756, 5.278], [6.133, 7.771, 12.629], [0.999, 1.764, 8.54], [3.869, 5.405, 10.852], [2.16, 6.698, 7.367], [0.824, 7.645, 9.527], [8.508, 2.964, 12.047], [4.944, 6.432, 6.904], [1.363, 0.512, 5.887], [7.867, 2.511, 9.331], [0.928, 0.082, 14.846], [7.773, 0.113, 8.131], [3.327, 0.635, 9.68], [8.379, 9.39, 5.961], [4.607, 9.252, 17.572], [7.14, 9.61, 7.018], [4.124, 10.233, 6.768], [3.674, 7.267, 7.539], [5.351, 1.111, 13.214], [10.28, 2.947, 6.368], [0.641, 7.268, 11.058], [9.279, 7.384, 13.195], [1.586, 9.953, 11.756], [7.411, 2.533, 10.889], [7.74, 4.383, 14.233], [0.056, 8.493, 7.424], [9.87, 8.713, 5.971], [5.76, 0.334, 11.803], [2.604, 0.214, 12.801], [1.5, 8.318, 11.962], [2.54, 5.97, 13.156], [10.437, 6.418, 13.899], [5.63, 1.694, 15.837], [9.252, 5.818, 6.42], [8.962, 2.128, 6.906], [9.413, 8.785, 13.951], [8.432, 3.056, 13.687], [9.746, 4.379, 5.777], [3.961, 7.389, 9.134], [6.796, 8.162, 7.682], [7.65, 5.815, 6.826], [4.055, 0.388, 8.261], [0.745, 3.134, 7.683], [2.364, 10.018, 10.304], [5.699, 6.756, 21.897], [7.6, 4.988, 17.751], [6.131, 5.531, 14.572], [9.26, 6.077, 18.046], [5.699, 2.872, 23.371], [7.346, 8.874, 19.541], [3.949, 4.168, 23.001], [9.224, 0.755, 17.93], [2.199, 2.872, 23.373], [7.45, 9.419, 22.998], [0.449, 0.389, 21.612], [7.449, 2.918, 21.416], [5.388, 4.852, 16.232], [5.702, 8.124, 23.368], [5.699, 0.064, 23.423], [3.771, 1.212, 18.051], [3.947, 2.917, 21.416], [2.136, 5.646, 18.041], [3.949, 9.418, 22.998], [9.243, 9.622, 19.275], [7.447, 4.168, 23.0], [10.822, 3.264, 19.342], [5.515, 9.671, 19.822], [10.798, 4.691, 17.649], [3.949, 0.39, 21.609], [5.745, 1.794, 19.557], [9.197, 6.754, 21.898], [0.453, 8.168, 21.412], [0.802, 10.035, 17.785], [9.272, 1.786, 19.784], [0.45, 9.416, 23.0], [2.011, 1.773, 19.746], [3.95, 5.641, 21.611], [0.711, 7.282, 17.738], [9.085, 10.181, 16.142], [2.199, 6.754, 21.896], [10.862, 2.054, 17.612], [3.836, 6.772, 17.613], [7.968, 2.264, 17.612], [9.2, 8.123, 23.369], [9.199, 0.065, 23.428], [7.421, 3.304, 19.141], [9.886, 2.715, 14.329], [2.137, 4.355, 19.601], [0.45, 2.916, 21.418], [7.568, 8.751, 16.35], [0.579, 8.525, 19.348], [3.837, 2.998, 19.218], [2.036, 7.665, 15.114], [5.7, 1.505, 21.898], [3.95, 8.167, 21.414], [2.199, 5.314, 23.424], [5.699, 5.314, 23.425], [5.884, 6.025, 17.872], [2.199, 1.504, 21.9], [9.2, 2.873, 23.373], [9.09, 7.396, 16.317], [9.161, 4.391, 19.56], [9.196, 5.314, 23.427], [7.448, 5.64, 21.611], [2.231, 7.006, 19.729], [7.453, 8.169, 21.413], [2.199, 8.122, 23.367], [7.452, 0.392, 21.61], [2.2, 0.063, 23.426], [3.989, 8.258, 19.282], [0.448, 4.168, 23.002], [2.42, 9.562, 19.542], [5.611, 7.003, 19.744], [9.426, 7.087, 19.749], [9.201, 1.505, 21.901], [0.447, 5.64, 21.613], [3.064, 3.797, 17.415], [2.51, 2.122, 14.796], [6.494, 9.815, 14.927], [0.828, 3.202, 15.851], [2.171, 0.494, 18.514], [9.654, 0.384, 13.749], [7.584, 7.12, 13.22], [4.878, 4.146, 13.837], [7.106, 10.212, 17.875], [7.684, 1.586, 14.106], [6.046, 9.331, 12.227], [5.367, 0.301, 18.379], [5.447, 4.28, 18.976], [4.202, 3.177, 15.72], [7.412, 7.554, 18.102], [10.81, 8.736, 16.001], [1.71, 5.113, 15.484], [4.168, 8.27, 15.684], [4.391, 2.968, 12.188], [6.189, 7.191, 15.988]]}, "run_times": ["melt and quench of 2 cells with the learned potential PET-MAD, 64 runs (164 atoms): 2,341 to 5,345 s each on 4 vCPUs (AMD EPYC, Intel Xeon).", "r²SCAN relaxation, 128 runs (164 atoms): 129 to 1,800 s each on 16 vCPUs (AMD EPYC, Intel Xeon).", "HSE06 single point, 4 runs (164 atoms): 453 to 1,175 s each on 16 vCPUs (AMD EPYC, Intel Xeon)."]}